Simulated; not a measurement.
{"formula": "CaMg4Sn2", "space_group": "P4_2/mnm", "property": "Bader charges", "method": {"name": "r²SCAN, with Bader's analysis of the density", "program": "our DFT code", "known_error": "In our tests on over 100 crystals, our DFT code's and VASP's mean charges of an element differed by 0.01 e in the median, and by about 0.3 e at most, in perchlorates, where our DFT code's match a calculation with all the electrons."}, "notes": ["A Bader charge is not an oxidation state: in a salt it's usually smaller, and in an alloy it also counts how the atoms share the space.", "Our own script averages the atoms' charges, and gives any maximum of the density on a bond between two like atoms of a non-metal or metalloid to those atoms.", "Electrons between the atoms, as in an electride, count as an atom's unless the density has a maximum there.", "The values leave out spin–orbit coupling."], "structure": {"cell": {"a": 8.817, "c": 4.558}, "sites": [["Ca", "2a", 0, 0, 0], ["Mg", "8i", 0.1552, 0.5924, 0], ["Sn", "4f", 0.2924, 0.2924, 0]], "relaxed_in": "r²SCAN", "starting_structure": "a calculated one from the Alexandria database"}, "values": {"mean_charges_e": {"Ca": 1.41, "Mg": 1.14, "Sn": -2.99}, "mean_basin_volumes_Å3": {"Ca": 16.9, "Mg": 11.3, "Sn": 57.4}}, "ground_state": {"method": "r²SCAN", "program": "our DFT code", "energy_above_hull_meV_per_atom": 54, "magnetic_order": "none"}, "run_times": {"this_property": ["Our DFT code, r²SCAN single point with Bader charges (14 atoms, 252 k-points): 50 s on 4 vCPUs (AMD EPYC)."]}}